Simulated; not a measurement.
{"formula": "Ba2GaAl2", "space_group": "C2/m", "property": "optical response and colour of a metal", "method": {"name": "r²SCAN", "program": "dft", "known_error": "In our tests on 21 metals, its reflectance near 633 nm missed the measured one by 4 percentage points in the median, but by 19 to 28 in copper, TiN and AuAl₂, and in an earlier test by 38 in VN."}, "notes": ["The spectrum is that of independent particles, without local fields or spin–orbit coupling. The free electrons' damping isn't calculated, but taken as 0.1 eV. The transitions between bands are smeared by 0.1 eV, and their lifetimes, which would smooth peaks and dips, are left out.", "A reflectance is a flat surface's at normal incidence, and the colour is that of its mirror reflection in daylight. They and ε are means over polarisations. The film is free-standing and has that mean ε, and the sunlight is AM1.5G. The sphere is far smaller than the wavelength, and a value for a range is a mean over photon energy. The dip is the lowest clear local minimum from 390 to 750 nm, and its place is only rough.", "The lowest plasmon is taken as the first energy at which ε₁ rises through zero with an ε₂ under 2, or under 5 if that zero is sharp. The strongest peak of energy loss can lie far higher. Over 8 eV ε₁ often grazes zero, so the plasmon can be many eV wide, and another zero could have counted. Its energy hasn't been tested against measurement."], "values": {"unscreened_plasma_energy_of_free_electrons_eV": 2.06, "least_unscreened_plasma_energy_over_polarisations_eV": 1.16, "polarisation_of_plasmon_and_onset": "in the direction in which the crystal conducts best", "lowest_plasmon_eV": 9.99, "interband_onset_eV": null, "reflectance_percent": {"450 nm": 46, "550 nm": 41, "633 nm": 44, "650 nm": 44}, "permittivity_at_633_nm": {"ε1": 2.4, "ε2": 13}, "dip_in_reflectance": {"wavelength_nm": 550, "reflectance_percent": 41}, "interband_ε2": {"0.5 eV": 36, "0.75 eV": 26, "1 eV": 19, "1.25 eV": 19, "1.5 eV": 16, "2 eV": 12, "3 eV": 11, "5 eV": 5.0}, "colour_CIELAB": {"L*": 71, "a*": 3, "b*": -4, "C*": 5}, "sunlight_absorbed_by_an_opaque_piece_percent": 53, "daylight_through_a_10_nm_film_percent": 35, "width_of_hyperbolic_range_eV": 0.0, "absorption_of_a_small_sphere_in_water_um2_per_um3": {"400 to 700 nm": 17, "700 to 1350 nm": 7.1}, "mean_interband_ε2_from_800_to_2500_nm": 22}, "structure": {"cell": {"a": 13.035, "b": 4.505, "c": 12.111, "beta": 113.14}, "sites": [["Ba", "4i", 0.1185, 0, 0.3981], ["Ba", "4i", 0.2851, 0, 0.8582], ["Ga", "4i", 0.4489, 0, 0.1881], ["Al", "4i", 0.0304, 0, 0.9084], ["Al", "4i", 0.408, 0, 0.3854]], "relaxed_in": "r²SCAN", "starting_structure": "a calculated one from the Alexandria database"}, "ground_state": {"method": "r²SCAN", "program": "dft", "energy_above_hull_meV_per_atom": 80, "magnetic_order": "none"}, "notes_on_the_results": {"notes": ["The free electrons' plasma energy is 2.06 eV (2.8 along b, 1.9 along c and 1.2 perpendicular to the bc plane). The plasmon is given for light polarised in the direction in which the crystal conducts best. That polarisation's ε₁ first rises through zero at 1.05 eV, but with an ε₂ of 21 that is too damped to count as a plasmon. The lowest zero that is sharp, or has little loss, is the plasmon at 9.99 eV.", "For light polarised in the direction in which the crystal conducts best, the ε₂ of the transitions between bands is already over 1 at 0.3 eV, the lowest energy that is looked at, so no onset is given. A clear window, in which it stays under 1 just above the plasmon, is looked for only where the plasmon lies under 5 eV.", "At 633 nm, by axis, ε is −1.1 + 14i at 20° from c, 3.2 + 12i along b and 5.1 + 12i at 43° from a. Depending on the polarisation, the reflectance runs from 41 to 49%, a contrast of 8 points.", "The absorption of a small sphere of it in water has no strong, clear peak between 0.5 and 5 eV, but rises to 105 μm² per μm³ by 5 eV. The sphere's plasmon needs ε₁ near −3.5 and a small ε₂.", "From 2.51 eV to 4.04 eV, ε₁ is negative for one polarisation and positive for another, and that is the widest of several such stretches. But to count as hyperbolic it has to be larger in size than ε₂ in both, and no such range is 0.05 eV wide. Within that stretch it comes nearest at 3.04 eV, where ε is −4.6 + 9.7i along b and 5.0 + 9.9i nearly perpendicular to the bc plane."]}, "run_times": {"this_property": ["r²SCAN single point with independent-particle optics (10 atoms, 200 k-points, 100-point k-mesh for the optics, 149 bands, k·p interpolation between the k-points): 44 s on 16 vCPUs (AMD EPYC)."]}}